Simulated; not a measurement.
{"step": "CH2CHCH2* → CH2CH* + CH2*", "face": "PtSi(011)", "about": "Part of a network of reactions for the thermal atomic layer deposition of PtSi on itself. The slab was cut from the crystal at rev-vdW-DF2's lattice (a = 5.657, b = 3.626, c = 5.967 Å), and is 8.2 Å thick, with its lowest 50% of atoms held and Si outermost. In rev-vdW-DF2 it had the lowest surface energy of 37 endings of 9 low-index faces that aren't polar, each in its smallest cell, at chemical potentials midway between those of the film's equilibria with its two neighbouring solids. In rev-vdW-DF2's tests of this slab with Cl, CO and an adatom, a finer k-mesh than the energies' moved an energy of adsorption by up to 0.02 eV (1.4%), and more held layers by 0.11 eV (9.7%), where the percentages are of those energies' mean size.", "method": "Plane-wave PAW DFT in our DFT code. rev-vdW-DF2 made the structures and vibrations, from starts that learned potentials proposed, and r²SCAN+rVV10, optB88-vdW and RPBE are single points on those structures. optB88-vdW is close kin to rev-vdW-DF2, so their agreement shows little, and RPBE has no dispersion, so it binds large fragments too weakly. A star marks what is adsorbed. Each fragment is alone in its cell on a clean face, where a film that grows is crowded and rough. Energies are electronic, with no zero-point energy unless they say so. The slab is Pt48Si48, with its lowest 48 atoms held, in a cell of 1.58 nm² by 25 Å, with a dipole correction. Its k-mesh is 2×2 shifted for structures and 2×2 shifted for energies, which are extrapolated from a Gaussian smearing of 0.2 eV. Each energy had a search for lower electronic states. rev-vdW-DF2's also tested for a magnet, and the other methods have spin only where it found one. Wavenumbers are with the slab held still, so by the reduced mass the stretch of a bond to one of its atoms is too low, by up to about half where that atom is much the lighter. Reactants and products are each at their lowest found, and apart, from runs that aren't among those timed here. Atoms count as bonded within 1.22 times the sum of their covalent radii plus 0.1 Å, and hollows of different stacking aren't told apart.", "search": "The learned potential PET-MAD began 18 scans and 40 guesses with the bonds half made, and refined the lowest, which it also tried at 24 other places. Another learned potential climbed from 32 copies of the lowest tops. DFT tried 2 of the lowest paths, and a lower one may exist. Moves between sites and conformers are taken to be faster than the step. One calculator jumped between all these structures, which is the likely cause of any warning on its trajectory's energy.", "known_errors": ["Against 15 barriers of small molecules on Ru, Rh, Ir and NiAl, derived from measurements (three are those of functionals that match molecular beams, one of them RPBE), the mean absolute error was 0.41 eV (46% of the mean size) in rev-vdW-DF2, 0.50 (55%) in r²SCAN+rVV10, 0.35 (39%) in optB88-vdW and 0.16 (18%) in RPBE. On average rev-vdW-DF2 put the 7 from the gas 0.56 eV (77%) too low, the 5 splittings on the surface 0.29 eV (31%) too low and the 3 recombinations 0.28 eV (22%) too high. In rev-vdW-DF2, 29 differences between them of over 0.2 eV (0.87 on average) were 58% off, and 86% had the right sign. So rev-vdW-DF2 missed our pass mark (0.2 eV and 25%, with differences under 50% off and 85% right in sign). RPBE met it. Trends between faces are barely tested. No measured case had a halogen, a precursor or a large ligand, or was on Mo or a silicide.", "A random 162 steps were searched again on PET-MAD alone, about three times as hard and from another seed. In rev-vdW-DF2 its top was over 0.1 eV lower (about 14% of a typical barrier) in 24, and that much higher in 11. Only 10 of the lower ones were converged saddles that lead to the products, and those were at most 0.5 eV lower.", "As a test of the program alone, VASP made r²SCAN+rVV10 single points on the same structures for 1099 steps of smaller fragments without spin. Its barriers differed from our DFT code's by a mean 0.004 eV (0.6% of their mean size), and by at most 0.03."], "outcome": "The top is a saddle that was converged on DFT's forces, with a negative curvature along its mode. DFT relaxations from its two sides gave the structures before and after it. Those could stop at 0.05 eV/Å, so either may be a shelf and no true minimum.", "top_above_the_reactants_eV": {"rev-vdW-DF2": 2.09, "r²SCAN+rVV10": 2.06, "optB88-vdW": 1.95, "RPBE": 1.87, "range": "0.22 eV, 11% of their mean size (0.14 eV without RPBE)"}, "reaction_energy_eV": {"rev-vdW-DF2": 0.85, "r²SCAN+rVV10": 0.88, "optB88-vdW": 0.74, "RPBE": 0.71, "range": "0.17 eV, 21% of their mean size (0.14 eV without RPBE)", "signs": "agree"}, "rates": {"about": "By transition-state theory, at kT/h over the highest in free energy of the top and the two sides, with no tunnelling, diffusion or count of equivalent paths. Where two fragments meet, a constant is per site, and is to be multiplied by both coverages. The adsorbate's atoms vibrate harmonically on a rigid slab, with imaginary modes and those under 50 cm⁻¹ raised to that, which understates the entropy of what is loosely bound.", "°C": [200, 300, 400], "forward": {"rev-vdW-DF2_zero_point_change_to_the_top_eV": -0.12, "rev-vdW-DF2_prefactor_over_the_top_at_300_°C_per_s": "7.1e+13", "log10_rate_constant_per_s": {"rev-vdW-DF2": [-7.3, -3.5, -0.8], "r²SCAN+rVV10": [-6.9, -3.2, -0.6], "optB88-vdW": [-5.8, -2.3, 0.2], "RPBE": [-4.9, -1.5, 0.9], "range": [2.4, 2.0, 1.7], "range_without_RPBE": [1.5, 1.2, 1.0]}}, "backward": {"rev-vdW-DF2_zero_point_change_to_the_top_eV": -0.05, "rev-vdW-DF2_prefactor_over_the_top_at_300_°C_per_s": "3.3e+12", "log10_rate_constant_per_s": {"rev-vdW-DF2": [-0.2, 2.0, 3.6], "r²SCAN+rVV10": [0.4, 2.5, 4.0], "optB88-vdW": [0.1, 2.3, 3.8], "RPBE": [0.7, 2.8, 4.2], "range": [0.9, 0.8, 0.6], "range_without_RPBE": [0.6, 0.5, 0.4]}}}, "in_rev-vdW-DF2": {"apart": {"CH2CHCH2*": "C to 1 Si (×2); C to 1 Pt", "CH2*": "C to 1 Pt and 1 Si", "CH2CH*": "C to 1 Si"}, "along_the_path": {"before": {"eV_against_the_top_on_the_structures_mesh": -2.01, "parting_C4–C6_Å": 1.45, "bonded": "C to 1 Si (×2)"}, "top": {"eV_against_the_top_on_the_structures_mesh": 0.0, "parting_C4–C6_Å": 2.19, "bonded": "C to 1 Si (×2)"}, "after": {"eV_against_the_top_on_the_structures_mesh": -1.22, "parting_C4–C6_Å": 4.96, "bonded": "C to 1 Si; C to 1 Pt and 1 Si"}}, "at_the_top": {"bonds_to_the_slab_Å": {"C4–Si(s)": [1.9], "C6–Si(s)": [1.86]}, "own_bonds_Å": {"C1–H2": 1.09, "C1–H3": 1.09, "C1–C4": 1.39, "C4–H5": 1.1, "C6–H7": 1.09, "C6–H8": 1.1}, "bader_charge_e": -1.25, "bader_charges_e": {"C1": -0.04, "H2": 0.04, "H3": 0.04, "C4": -0.66, "H5": 0.05, "C6": -0.76, "H7": 0.05, "H8": 0.04}, "work_function_eV": {"clean": 5.07, "with_it": 4.67}, "moment_of_the_cell_μB": 0.8, "largest_move_of_a_slab_atom_Å": 0.18, "wavenumbers_cm-1": "458i 66 132 140 246 289 401 499 564 580 778 821 871 958 969 1206 1284 1325 1456 2991 3021 3024 3084 3113", "structure_Å": "C1 0.00 0.00 2.72; H2 -0.22 0.05 3.79; H3 1.05 0.02 2.43; C4 -1.00 -0.18 1.78; H5 -2.03 -0.02 2.11; C6 -1.31 -2.34 1.73; H7 -0.32 -2.65 2.08; H8 -2.07 -2.39 2.51; Si(s) -0.65 0.21 -0.04; Si(s) -1.77 -2.85 0.00"}}, "run_times": ["a search for a fragment's poses with the learned potential PET-MAD (104 atoms): 653 s on 16 vCPUs (Intel Xeon).", "a search for a step's saddles with the learned potential PET-MAD (104 atoms): 819 s on 16 vCPUs (AMD EPYC).", "rev-vdW-DF2 search for a saddle and its ends in our DFT code, with the learned potential PET-MAD choosing the steps, 2 runs (104 atoms): 1,572 to 4,024 s each on 16 vCPUs (AMD EPYC, Intel Xeon).", "rev-vdW-DF2 relaxation of a slab in our DFT code (96 atoms): 43 s on 16 vCPUs (AMD EPYC).", "rev-vdW-DF2 single point on a slab in our DFT code, with a search for lower electronic states, 4 runs (96 to 104 atoms): 25 to 1,146 s each on 16 vCPUs (AMD EPYC, Intel Xeon).", "r²SCAN+rVV10 single point on a slab in our DFT code, with a search for lower electronic states, 3 runs (96 to 104 atoms): 137 to 1,014 s each on 16 vCPUs (AMD EPYC, Intel Xeon).", "optB88-vdW single point on a slab in our DFT code, with a search for lower electronic states, 3 runs (96 to 104 atoms): 42 to 594 s each on 16 vCPUs (AMD EPYC, Intel Xeon).", "RPBE single point on a slab in our DFT code, with a search for lower electronic states, 3 runs (96 to 104 atoms): 25 to 273 s each on 16 vCPUs (AMD EPYC, Intel Xeon).", "searches for saddles and their ends with a learned potential, and not DFT (104 atoms): 7 s on one shared H100.", "rev-vdW-DF2 force constants of an adsorbate by finite differences in our DFT code, 4 runs (104 atoms): 730 to 3,079 s each on 16 vCPUs (AMD EPYC, Intel Xeon)."]}